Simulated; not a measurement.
{"formula": "Rb2AsP2", "space_group": "Fmmm", "property": "electric field gradients and quadrupole couplings", "method": {"name": "r²SCAN+rVV10", "program": "dft", "known_error": "In our tests on 74 crystals, 83 quadrupole couplings of various elements lay typically 10% from the measured ones, and within 25% four times in five, though small ones can be far off."}, "notes": ["The gradients are for atoms at rest. Vzz is the tensor's principal value of largest size. A coupling is the size of eQVzz/h, for the isotope's tabulated quadrupole moment Q (Stone, IAEA, INDC(NDS)-0833, 2021). A site's number counts its element's sites in the structure's order."], "caution": "Some of these results are doubtful; see the notes after them.", "structure": {"cell": {"a": 9.09, "b": 9.745, "c": 14.566}, "sites": [["Rb", "8f", 0.25, 0.25, 0.25], ["Rb", "8h", 0, 0.2227, 0], ["As", "8i", 0, 0, 0.3453], ["P", "16n", 0.2147, 0, 0.4263]], "relaxed_in": "r²SCAN+rVV10", "starting_structure": "a calculated one from the Open Quantum Materials Database"}, "values": {"sites": {"Rb1": {"Vzz_1e21_V_per_m2": 2.42, "asymmetry": 0.45, "isotope": "87Rb", "quadrupole_coupling_size_MHz": 7.81, "highest_NQR_line_MHz": 4.04}, "Rb2": {"Vzz_1e21_V_per_m2": 3.47, "asymmetry": 0.46, "isotope": "87Rb", "quadrupole_coupling_size_MHz": 11.2, "highest_NQR_line_MHz": 5.8}, "As": {"Vzz_1e21_V_per_m2": -18.8, "asymmetry": 0.68, "Vzz_axis": "along b", "isotope": "75As", "quadrupole_coupling_size_MHz": 142, "highest_NQR_line_MHz": 76.2}, "P": {"Vzz_1e21_V_per_m2": -7.06, "asymmetry": 0.95}}}, "ground_state": {"method": "r²SCAN+rVV10", "program": "dft", "energy_above_hull_meV_per_atom": 14, "magnetic_order": "none"}, "notes_on_the_results": {"notes": ["By Löwdin's projections, As's p orbital along the axis of Vzz holds 1.57 electrons, and the two across it 1.08 each on average. These counts move charge from anions to cations, so they compare only between sites with like neighbours, and to about 0.03 electron. In our tests such counts followed large changes of a gradient, but not always those of about 10%.", "Where the asymmetry is near 1, Vzz's sign and axis say little.", "The remaining notes are on the crystal's structure and ground state.", "At its size, the gap in r²SCAN+rVV10 is typically 20 to 40% too narrow, by our tests, and can be under half the real one."]}, "run_times": {"this_property": ["r²SCAN+rVV10 single point with electric field gradients (10 atoms, 128 k-points): 23 s on 4 vCPUs (Intel Xeon).", "r²SCAN+rVV10 single point (10 atoms, 128 k-points): 38 s on 4 vCPUs (Intel Xeon).", "Together these used 4.1 vCPU-minutes."]}}